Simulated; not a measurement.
{"step": "Rh(hfac)(CO)2* → Rh(hfac)(CO)* + CO*", "abbreviations": {"hfac": "hexafluoroacetylacetonate, C5HO2F6"}, "face": "Rh(100)", "about": "Part of a network of reactions for the thermal atomic layer deposition of Rh on itself. The slab was cut from the crystal at rev-vdW-DF2's lattice (a = 3.811 Å), and is 7.6 Å thick, with its lowest 60% of atoms held. In rev-vdW-DF2 its surface energy is 14% above that of the lowest face that was tried, (111). In rev-vdW-DF2's tests of this slab with Cl, CO and an adatom, a finer k-mesh than the energies' moved an energy of adsorption by up to 0.01 eV (0.6%), a wider cell (where the site was the same) by 0.007 eV (0.4%), and more held layers by 0.02 eV (1.1%), where the percentages are of those energies' mean size.", "method": "Plane-wave PAW DFT in our DFT code. rev-vdW-DF2 made the structures and vibrations, from starts that learned potentials proposed, and r²SCAN+rVV10, optB88-vdW and RPBE are single points on those structures. optB88-vdW is close kin to rev-vdW-DF2, so their agreement shows little, and RPBE has no dispersion, so it binds large fragments too weakly. A star marks what is adsorbed. Each fragment is alone in its cell on a clean face, where a film that grows is crowded and rough. Energies are electronic, with no zero-point energy unless they say so. The slab is Rh125, with its lowest 75 atoms held, in a cell of 1.82 nm² by 25 Å, with a dipole correction. Its k-mesh is 2×2 shifted for structures and 3×3 shifted for energies, which are extrapolated from a Gaussian smearing of 0.2 eV. Each energy had a search for lower electronic states. rev-vdW-DF2's also tested for a magnet, and the other methods have spin only where it found one. Wavenumbers are with the slab held still, so by the reduced mass the stretch of a bond to one of its atoms is too low, by up to about half where that atom is much the lighter. Reactants and products are each at their lowest found, and apart, from runs that aren't among those timed here. For a metal complex that any cycle doses, a whole silane, H2, O2, O3 and N2O, that is only among the forms in which it lands from the gas. Free molecules and solids were relaxed in rev-vdW-DF2 too, in cells and meshes of their own, and each method has one cutoff for them and the slab. Atoms count as bonded within 1.22 times the sum of their covalent radii plus 0.1 Å, and hollows of different stacking aren't told apart.", "search": "The learned potential PET-MAD began 18 scans and 40 guesses with the bonds half made, and refined the lowest, which it also tried at 24 other places. Another learned potential climbed from 32 copies of the lowest tops. DFT tried 2 of the lowest paths, and a lower one may exist. Moves between sites and conformers are taken to be faster than the step. One calculator jumped between all these structures, which is the likely cause of any warning on its trajectory's energy.", "known_errors": ["Against 15 barriers of small molecules on Ru, Rh, Ir and NiAl, derived from measurements (three are those of functionals that match molecular beams, one of them RPBE), the mean absolute error was 0.41 eV (46% of the mean size) in rev-vdW-DF2, 0.50 (55%) in r²SCAN+rVV10, 0.35 (39%) in optB88-vdW and 0.16 (18%) in RPBE. On average rev-vdW-DF2 put the 7 from the gas 0.56 eV (77%) too low, the 5 splittings on the surface 0.29 eV (31%) too low and the 3 recombinations 0.28 eV (22%) too high. In rev-vdW-DF2, 29 differences between them of over 0.2 eV (0.87 on average) were 58% off, and 86% had the right sign. So rev-vdW-DF2 missed our pass mark (0.2 eV and 25%, with differences under 50% off and 85% right in sign). RPBE met it. Trends between faces are barely tested. No measured case had a halogen, a precursor or a large ligand, or was on Mo or a silicide.", "In all 26 whole reactions that were checked against tabulated enthalpies (of metal halides, carbonyls and RuO₄), all four methods put the way from the gaseous precursor to the film too far uphill, by a mean 1.6 to 1.9 eV a molecule (47% to 57% of the mean size). Their spread doesn't show this error, and how it's shared among the steps is unknown.", "A random 162 steps were searched again on PET-MAD alone, about three times as hard and from another seed. In rev-vdW-DF2 its top was over 0.1 eV lower (about 14% of a typical barrier) in 24, and that much higher in 11. Only 10 of the lower ones were converged saddles that lead to the products, and those were at most 0.5 eV lower.", "As a test of the program alone, VASP made r²SCAN+rVV10 single points on the same structures for 1099 steps of smaller fragments without spin. Its barriers differed from our DFT code's by a mean 0.004 eV (0.6% of their mean size), and by at most 0.03."], "outcome": "The top is a saddle that was converged on DFT's forces, with a negative curvature along its mode. DFT relaxations from its two sides gave the structures before and after it. Those could stop at 0.05 eV/Å, so either may be a shelf and no true minimum.", "top_above_the_reactants_eV": {"rev-vdW-DF2": 0.22, "r²SCAN+rVV10": 0.2, "optB88-vdW": 0.21, "RPBE": 0.19, "range": "0.03 eV, 15% of their mean size (0.02 eV without RPBE)"}, "top_above_the_free_molecule_eV": {"rev-vdW-DF2": -4.04, "r²SCAN+rVV10": -5.0, "optB88-vdW": -4.03, "RPBE": -1.18, "range": "3.82 eV, 107% of their mean size (0.97 eV without RPBE)", "signs": "agree"}, "reaction_energy_eV": {"rev-vdW-DF2": -0.08, "r²SCAN+rVV10": -0.05, "optB88-vdW": -0.08, "RPBE": -0.2, "range": "0.15 eV, 146% of their mean size (0.03 eV without RPBE)", "signs": "agree"}, "rates": {"about": "By transition-state theory, at kT/h over the highest in free energy of the top and the two sides, with no tunnelling, diffusion or count of equivalent paths. Where two fragments meet, a constant is per site, and is to be multiplied by both coverages. The adsorbate's atoms vibrate harmonically on a rigid slab, with imaginary modes and those under 50 cm⁻¹ raised to that, which understates the entropy of what is loosely bound.", "°C": [200, 300, 400], "forward": {"rev-vdW-DF2_zero_point_change_to_the_top_eV": -0.01, "rev-vdW-DF2_prefactor_over_the_top_at_300_°C_per_s": "6.7e+12", "log10_rate_constant_per_s": {"rev-vdW-DF2": [10.6, 11.0, 11.3], "r²SCAN+rVV10": [10.8, 11.2, 11.5], "optB88-vdW": [10.7, 11.1, 11.4], "RPBE": [10.9, 11.3, 11.5], "range": [0.3, 0.3, 0.2], "range_without_RPBE": [0.2, 0.2, 0.2]}}, "backward": {"rev-vdW-DF2_zero_point_change_to_the_top_eV": 0.01, "rev-vdW-DF2_prefactor_over_the_top_at_300_°C_per_s": "1.9e+12", "log10_rate_constant_per_s": {"rev-vdW-DF2": [9.0, 9.6, 10.0], "r²SCAN+rVV10": [9.5, 10.0, 10.3], "optB88-vdW": [9.1, 9.7, 10.1], "RPBE": [8.0, 8.7, 9.3], "range": [1.5, 1.3, 1.0], "range_without_RPBE": [0.5, 0.4, 0.3]}}, "from_the_gas": {"about": "Of an ideal gas that is trapped at every collision, and then either leaves or takes this step, on 15 sites a nm².", "collisions_per_site_and_s_at_10_Pa": [4200.0, 3800.0, 3500.0], "log10_chance_per_collision": {"rev-vdW-DF2": [0.0, 0.0, 0.0], "r²SCAN+rVV10": [0.0, 0.0, 0.0], "optB88-vdW": [0.0, 0.0, 0.0], "RPBE": [0.0, 0.0, 0.0], "range": [0.0, 0.0, 0.0], "range_without_RPBE": [0.0, 0.0, 0.0]}}}, "in_rev-vdW-DF2": {"apart": {"Rh(hfac)(CO)2*": "Rh to 4 Rh; C to 1 Rh (×4); O to 1 Rh (×2); C to 2 Rh", "Rh(hfac)(CO)*": "Rh to 4 Rh; C to 1 Rh (×3); O to 1 Rh (×2); C to 2 Rh", "CO*": "C to 2 Rh"}, "along_the_path": {"before": {"eV_against_the_top_on_the_structures_mesh": -0.22, "parting_Rh1–C4_Å": 2.03, "bonded": "Rh to 4 Rh; C to 1 Rh (×4); O to 1 Rh (×2); C to 2 Rh"}, "top": {"eV_against_the_top_on_the_structures_mesh": 0.0, "parting_Rh1–C4_Å": 2.76, "bonded": "Rh to 4 Rh; C to 1 Rh (×4); O to 1 Rh (×2); C to 2 Rh"}, "after": {"eV_against_the_top_on_the_structures_mesh": -0.24, "parting_Rh1–C4_Å": 3.3, "bonded": "Rh to 4 Rh; C to 1 Rh (×3); C to 2 Rh (×2); O to 1 Rh (×2)"}}, "at_the_top": {"bonds_to_the_slab_Å": {"Rh1–Rh(s)": [2.58, 2.67, 2.71, 2.71], "C2–Rh(s)": [1.98], "C4–Rh(s)": [1.85], "O6–Rh(s)": [2.07], "C7–Rh(s)": [2.14], "C8–Rh(s)": [2.37, 2.4], "C10–Rh(s)": [2.13], "O11–Rh(s)": [2.07]}, "own_bonds_Å": {"Rh1–C2": 1.97, "C2–O3": 1.18, "C4–O5": 1.16, "Rh1–O6": 2.17, "O6–C7": 1.36, "C7–C8": 1.46, "C8–C10": 1.46, "Rh1–O11": 2.26, "C10–O11": 1.36, "C10–C12": 1.53, "C12–F13": 1.35, "C12–F14": 1.36, "C12–F15": 1.35, "C7–C16": 1.53, "C16–F17": 1.35, "C16–F18": 1.36, "C16–F19": 1.35}, "bader_charge_e": -1.13, "bader_charges_e": {"Rh1": 0.49, "C2": 0.82, "O3": -1.07, "C4": 0.91, "O5": -1.09, "O6": -0.99, "C7": 0.53, "C8": -0.11, "C10": 0.54, "O11": -0.98, "C12": 1.75, "F13": -0.64, "F14": -0.64, "F15": -0.61, "C16": 1.75, "F17": -0.64, "F18": -0.64, "F19": -0.61}, "work_function_eV": {"clean": 5.37, "with_it": 5.69}, "d_band_centre_of_the_bonded_atoms_when_clean_eV": -1.69, "largest_move_of_a_slab_atom_Å": 0.25, "wavenumbers_cm-1": "70i 34 41 50 59 59 63 66 75 93 117 144 155 170 190 206 214 234 262 273 323 344 355 361 363 370 391 415 429 439 460 473 491 509 551 568 611 637 674 723 764 790 878 980 991 1061 1071 1093 1097 1161 1187 1204 1228 1380 1808 1939 3081", "structure_Å": "Rh1 0.00 0.00 1.88; C2 1.21 -1.54 2.11; O3 1.62 -2.09 3.07; C4 -2.09 -1.79 1.97; O5 -2.46 -1.94 3.06; O6 -1.44 1.62 2.02; C7 -1.32 2.98 2.09; C8 -0.04 3.67 2.07; H9 -0.07 4.67 2.51; C10 1.28 3.05 2.10; O11 1.48 1.71 2.04; C12 2.28 3.68 3.08; F13 2.20 5.03 3.12; F14 3.56 3.35 2.79; F15 2.03 3.22 4.34; C16 -2.34 3.53 3.09; F17 -2.34 4.88 3.13; F18 -3.60 3.12 2.80; F19 -2.05 3.08 4.33; Rh(s) 1.32 -1.59 0.13; Rh(s) 1.36 1.18 0.04; Rh(s) -1.47 -1.59 0.24; Rh(s) -1.50 1.16 0.00; Rh(s) -1.45 3.84 0.13; Rh(s) 1.31 3.86 0.13"}}, "notes": ["Whatever has over nine atoms other than H is in a wider cell than the rest. Each energy is taken against its own cell's clean slab."], "run_times": ["a search for a fragment's poses with the learned potential PET-MAD (144 atoms): 3,567 s on 16 vCPUs (Intel Xeon).", "a search for a step's saddles with the learned potential PET-MAD (144 atoms): 2,367 s on 16 vCPUs (AMD EPYC).", "rev-vdW-DF2 search for a saddle and its ends in our DFT code, with the learned potential PET-MAD choosing the steps (144 atoms): 1,562 s on 16 vCPUs (AMD EPYC).", "rev-vdW-DF2 relaxation of a slab in our DFT code (125 atoms): 209 s on 16 vCPUs (Intel Xeon).", "a run of our DFT code that needed more memory, 2 runs (125 to 144 atoms): 606 to 912 s each on 16 vCPUs (Intel Xeon).", "rev-vdW-DF2 single point on a slab in our DFT code, with a search for lower electronic states, 2 runs (125 to 144 atoms): 452 to 1,073 s each on 32 vCPUs (AMD EPYC, Intel Xeon).", "r²SCAN+rVV10 single point on a slab in our DFT code, with a search for lower electronic states, 2 runs (125 to 144 atoms): 561 to 948 s each on 16 vCPUs (Intel Xeon).", "optB88-vdW single point on a slab in our DFT code, with a search for lower electronic states, 2 runs (125 to 144 atoms): 151 to 221 s each on 16 vCPUs (AMD EPYC).", "RPBE single point on a slab in our DFT code, with a search for lower electronic states, 2 runs (125 to 144 atoms): 188 to 285 s each on 16 vCPUs (AMD EPYC, Intel Xeon).", "rev-vdW-DF2 single point on a slab in our DFT code, with a search for lower electronic states (125 atoms): 210 s on 16 vCPUs (Intel Xeon).", "searches for saddles and their ends with a learned potential, and not DFT (144 atoms): 31 s on one shared H100.", "rev-vdW-DF2 force constants of an adsorbate by finite differences in our DFT code, 4 runs (144 atoms): 1,728 to 3,945 s each on 16 vCPUs (Intel Xeon)."]}